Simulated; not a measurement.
{"formula": "RhSbS3", "space_group": "Pnma", "property": "point defect", "of": {"defect": "Cl on S's site", "site": ["S", "4c", 0.1745, 0.25, 0.4948]}, "method": {"name": "r²SCAN supercell at one k-point, searched from several starting structures in PBEsol, corrected for its size, and set against HSE06's band edges", "program": "VASP 6.6.1, with our DFT code for the band edges and the permittivity, and pydefect 0.10.1 for the correction"}, "notes": ["This method can miss carriers that trap themselves on low-spin Co in its oxides, so it may miss one on Rh here, and a shallow level may in truth be deep.", "Cl₂ is taken as no richer than at 1000 K and 1 bar, and all else is at 0 K.", "Only the nearest neighbours are listed, so longer bonds may be left out."], "caution": "The crystal's structure or ground state is in some doubt; see the notes after the results.", "structure": {"cell": {"a": 8.754, "b": 3.666, "c": 12.498}, "sites": [["Rh", "4c", 0.1637, 0.25, 0.048], ["Sb", "4c", 0.0108, 0.25, 0.6697], ["S", "4c", 0.1745, 0.25, 0.4948], ["S", "4c", 0.2989, 0.25, 0.2109], ["S", "4c", 0.4952, 0.25, 0.6014]], "relaxed_in": "r²SCAN", "starting_structure": "a calculated one from the Alexandria database"}, "values": {"host_band_gap_eV": 1.24, "stable_charges": [1, 0], "transition_levels": [{"charges": "+1/0", "above_valence_band_eV": 1.23, "below_conduction_band_eV": 0.01, "kind": "shallow donor"}], "formation_energy_with_fermi_level_at_valence_band_top_eV": {"+1": 0.05, "0": 1.28, "-1": 2.56}, "formation_energy_with_fermi_level_in_mid_gap_eV": 0.67, "growth_for_these_energies": {"favours_the_defect": "most", "chemical_potentials_from_elements_at_0_K_eV": {"Cl": -1.2, "S": -0.23}, "in_equilibrium_with": ["the phases into which the crystal would decompose, in its place", "Cl₂ gas at 1000 K and 1 bar", "solid RhSbS₄ from Alexandria", "solid RhSbS from the Materials Project"]}}, "ground_state": {"method": "r²SCAN", "program": "our DFT code", "energy_above_hull_meV_per_atom": 12, "magnetic_order": "none"}, "notes_on_the_results": {"notes": ["Charges from +1 to −1 were calculated, in a supercell of 60 atoms whose images lie 9.5 Å apart. There, at one mean-value k-point, away from Γ, VASP relaxed 13 defect structures with PBEsol, and then, with r²SCAN, the best at each charge that the defect held. A relaxation stops, often at its first step in the second functional, once it is predicted to gain under 4 meV more in the first or 8 meV in the second, and that gain is counted. One that runs out of steps may have up to 50 meV left. The size correction (after Kumagai and Oba) uses a static permittivity of 17 to 46 by axis. Of three sites it is on the one that is lowest at a charge of +1, by 0.22 and 0.38 eV in PBEsol. Its other charges were started only there, and on another site its levels may differ.", "Aligned by the mean electrostatic potential, HSE06's valence-band top lies 0.34 eV below r²SCAN's, and its conduction-band bottom 0.14 eV above r²SCAN's, whose gap is 0.76 eV with the supercell's settings. These values leave out spin–orbit coupling, which hardly changes the ground state's gap. Unless it is said below, a deep level stays put while those edges move, so its depth changes by that edge's shift.", "The level (+1/0) is shallow: no deeper state of its electron was found by a search that began in PBEsol, and a hydrogen-like model with a calculated band mass of 0.71 free-electron masses binds it by roughly 0.013 eV. No negative state was found to be stable in the gap (though the crossing (+1/−1) lies only 0.01 eV inside the conduction band).", "At a charge of +1, it has 2 Rh at 2.47 Å and 1 Sb at 3.00 Å, where S had 2 Rh at 2.41 Å and 1 Sb at 2.61 Å.", "At a charge of −1 it or the atoms near it can rearrange, but the best such structure that was found misses being stable by 0.04 eV where it comes nearest: it has 2 Rh at 2.46 to 2.50 Å, where S had 2 Rh at 2.41 Å and 1 Sb at 2.61 Å (of which 1 Sb is now 3.17 Å away).", "These energies put the crystal 12 meV per atom above its competing phases of other formulas, which is within the functional's error, so it is taken as level with them, which narrows the chemical potentials' range or fixes them.", "The remaining notes are on the crystal's structure and ground state.", "Without spin–orbit coupling, a narrow gap in r²SCAN of a compound of Sb, Te, Hg or Tl can be too wide as well as too narrow."], "on_the_method": {"known_error": "Twenty donors' levels were 0.15 eV from measured ones on average, but the seven deeper than 0.1 eV were 0.4 off and the worst 1.4; formation energies were 0.5 eV off for Schottky and Frenkel pairs, nearly all in halides, and a like calculation of neutral oxygen vacancies was 0.8 eV off."}}, "run_times": {"this_property": ["Our DFT code, r²SCAN single point (20 atoms, 30 k-points): 11 s on 4 vCPUs (Intel Xeon).", "Our DFT code, HSE06 single point with band energies (20 atoms, 48 k-points, bands at 6 k-points): 90 s on 32 vCPUs (AMD EPYC).", "Our DFT code, HSE06 single point (20 atoms, 48 k-points): 70 s on 32 vCPUs (AMD EPYC).", "Our DFT code, r²SCAN single point with band energies (20 atoms, 48 k-points, bands at 4 k-points): 37 s on 4 vCPUs (Intel Xeon).", "Our DFT code, r²SCAN DFPT Γ-point phonons, permittivity and Born charges with their ground state (20 atoms, 60 k-points, further k-points of its own for the field's response): 1.9 min on 16 vCPUs (AMD EPYC).", "pydefect, finite-size charge corrections, 12 runs: 2 to 3 s each on 4 vCPUs, summing to 26 s.", "Its runs, timed or not, include those on the perfect crystal, and any on an element, but not those behind its hull of competing phases."]}}